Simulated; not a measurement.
{"material": "amorphous As₄₃Ge₂₇Te₃₀", "nominal_atomic_percent": {"As": 43.0, "Ge": 27.0, "Te": 30.0}, "how_its_cells_were_made": "A learned potential (a NEP) cooled 6 melts of about 99 atoms (starting temperature 1200 K) at 0.7 K/ps, under 0.3 GPa, and another, PET-MAD, annealed them. VASP, in r²SCAN+rVV10 without spin, then relaxed each glass's atoms and volume at 0 K. The melts were cooled under a load, which was chosen to bring six trial glasses near their measured densities. So fast a quench leaves more disorder than a real glass has, and the composition may really crystallise or unmix.", "cell": "Number 1 of 6. One cell's values scatter about the glass's.", "atoms_in_the_cell": {"As": 42, "Ge": 26, "Te": 29}, "structure": {"method": "A learned potential's quench, last relaxed in r²SCAN+rVV10 by our DFT code.", "cubic_cell_side_angstrom": 14.004, "positions_angstrom": {"As": [[3.09, 13.47, 13.78], [0.99, 11.67, 1.41], [2.73, 2.65, 6.79], [6.68, 5.88, 12.96], [1.22, 1.23, 2.75], [6.83, 3.67, 6.1], [8.29, 2.12, 4.87], [12.99, 1.04, 1.77], [6.34, 1.08, 3.85], [10.02, 13.82, 13.15], [11.63, 11.95, 13.39], [6.4, 11.4, 7.03], [0.98, 5.4, 4.69], [4.34, 10.14, 6.55], [9.64, 9.06, 10.81], [3.49, 12.95, 8.23], [11.31, 5.94, 11.77], [8.44, 3.72, 1.82], [7.04, 0.61, 8.71], [10.74, 9.32, 7.47], [0.04, 4.89, 6.93], [10.67, 6.63, 0.11], [3.96, 12.93, 3.54], [7.91, 11.37, 5.07], [4.66, 12.36, 10.3], [7.07, 8.05, 13.99], [11.2, 2.0, 13.69], [10.26, 10.38, 0.71], [10.64, 6.84, 7.95], [1.96, 7.48, 5.6], [13.97, 1.19, 8.4], [4.95, 12.92, 1.25], [12.96, 6.96, 8.91], [4.13, 6.29, 5.65], [5.51, 13.72, 6.93], [1.51, 12.89, 3.49], [0.27, 2.48, 6.28], [2.01, 4.42, 8.39], [7.99, 11.34, 0.99], [7.67, 7.52, 6.76], [9.38, 6.69, 10.14], [5.86, 8.81, 10.03]], "Ge": [[12.86, 6.39, 3.64], [8.35, 12.36, 9.16], [8.77, 1.05, 7.05], [3.88, 6.01, 8.1], [2.45, 1.12, 8.7], [5.95, 9.49, 12.38], [0.39, 9.49, 2.36], [5.61, 8.23, 5.69], [3.64, 7.73, 9.91], [6.89, 6.59, 10.54], [9.07, 9.21, 5.62], [13.04, 11.65, 9.54], [4.02, 10.5, 4.08], [2.43, 8.61, 3.45], [12.74, 12.61, 1.49], [2.59, 11.23, 11.07], [2.11, 1.68, 0.42], [12.29, 9.5, 3.76], [4.44, 0.3, 11.89], [6.2, 1.16, 1.19], [10.79, 3.72, 2.8], [9.39, 8.57, 13.24], [11.98, 1.84, 10.02], [8.1, 5.61, 5.22], [2.53, 7.65, 13.8], [8.87, 4.99, 13.73]], "Te": [[9.76, 3.4, 11.8], [13.04, 9.11, 6.26], [7.42, 5.98, 2.71], [10.53, 2.74, 7.86], [1.7, 9.38, 9.43], [8.84, 13.69, 1.64], [11.66, 12.0, 3.78], [4.23, 3.17, 0.99], [7.23, 11.76, 12.45], [12.97, 4.51, 1.65], [3.1, 2.3, 10.89], [6.27, 9.31, 3.35], [9.78, 12.61, 6.75], [6.73, 1.4, 12.44], [10.76, 5.0, 5.13], [12.25, 8.58, 11.04], [3.47, 6.65, 2.03], [5.87, 4.66, 9.14], [5.05, 3.32, 4.04], [0.64, 12.91, 11.35], [10.87, 13.3, 10.26], [14.0, 8.09, 0.2], [13.62, 12.94, 7.22], [3.53, 10.09, 13.41], [3.18, 6.03, 11.9], [13.46, 4.84, 10.43], [9.96, 8.32, 3.34], [11.35, 1.38, 3.81], [13.6, 1.96, 12.6]]}}, "density": {"method": "The volume that VASP's r²SCAN+rVV10 gave after the learned potential's quench.", "known_error": "It was about 4% under the measured density in 32 chalcogenide glasses and films.", "g_per_cm3": 5.28}, "thermal_conductivity": {"method": "Calculated by the harmonic theory of Allen and Feldman, in r²SCAN+rVV10 without spin, by our plane-wave PAW DFT code. That relaxed the cell's atoms again at its volume, to 0.003 eV/Å, and found its force constants by perturbation theory, at 300 eV and Γ. They were interpolated to 4×4×4 wavevectors. The long-ranged forces of the Born charges are left out in this cell, where the filled and empty levels at that k-point, which may be a defect's, lie within 0.5 eV, and the levels there are smeared by 0.05 eV. A mode's diffusivity sums its couplings to the others by the heat flux, and we gave that sum's delta function a Gaussian's standard deviation of 0.42 meV, which is four spacings of the lower half of the modes. The modes have Bose–Einstein statistics, and the structure is frozen at every temperature. Anharmonicity, the long free paths of sound waves, any electrons' heat and a film's interfaces are left out.", "known_error": "It usually reads low, and it failed its check on changes. For about 35 chalcogenide glasses and films at room temperature, it gave a median of about 0.75 of the measured value, and 0.6 to 1.15 for eight in ten. Most bulk selenides read about 0.7, as did Ge₂Sb₂Te₅, the best-measured film, while one laboratory's films and two Te-rich glasses mostly read high. It followed the changes among bulk Ge–Ga–Se glasses, but among like tellurides it did worse than assuming none. Other temperatures are unchecked, and many such glasses soften or crystallise below 600 K.", "at_300_k_w_per_m_k": 0.169, "along_x_y_and_z_at_300_k_w_per_m_k": [0.176, 0.173, 0.157], "by_temperature_w_per_m_k": {"100 K": 0.153, "150 K": 0.162, "200 K": 0.166, "250 K": 0.168, "300 K": 0.169, "400 K": 0.17, "500 K": 0.17, "600 K": 0.171}}, "run_times": ["r²SCAN+rVV10 relaxation, perturbation theory and Allen–Feldman sums in our DFT code (97 atoms): 863 s on 16 vCPUs (AMD EPYC)."]}